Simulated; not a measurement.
{"series": "Capture at the (+3/+2) level of Al_In in bixbyite In₂O₃, alone and with a neighbouring defect", "what_changes": "the neighbour", "about": "These values are gathered from the members' own records, and the series may have further members that aren't given here. A pair of members is compared in the methods that have both. The methods disagree on it if two put it in opposite orders, each by more than any stated margin, and it's otherwise too close to tell if one is within that margin. Signs are counted likewise. A percentage is null where the mean size is within the margin. Agreement between methods doesn't show that they're right.", "quantities": [{"quantity": "the level above the valence band, in eV", "methods_and_checks": ["DFT, in supercells of 120 to 224 sites, with the screened hybrid HSE06, r²SCAN with 1/ε∞ of exact exchange (DD-r²SCAN), the middle-range hybrid HISS and plain r²SCAN. Each has its own band edges and its own curves, along the line between the two charges' minima. A small v is a vacancy. HSE06's levels passed their lab check, missing 55 measured ones, mostly in Si, Ge and GaN, by 0.13 eV on average (10% of the gap), while HISS's and r²SCAN's failed it. HSE06's differences within a host missed by 0.14 eV, nearly their own mean size, its only three in oxides were about 0.4 eV too shallow, and no gate oxide or silicon nitride was checked."], "members": [{"member": "Al_In–C_O", "note": "It lies on site 2 of In's 2 kinds (6 O at a mean 2.19 Å in the crystal). Its own record has further notes. In Al_In–C_O(+3), C has left its site. In Al_In–C_O(+2), C has left its site. Its +3 is a form that was reached from a neighbouring charge, 0.83 eV (32% of the gap) under the search's, and other members may have such a form uncounted.", "HSE06": 2.3, "DD-r²SCAN": 2.86, "HISS": 2.96}, {"member": "Al_In–Si_In", "note": "It lies on site 2 of In's 2 kinds (6 O at a mean 2.19 Å in the crystal) and site 2 of In's 2 kinds (6 O at a mean 2.19 Å in the crystal). Its own record has further notes. It's outside the gap in r²SCAN. The search for starts, in HSE06 or r²SCAN, met a state well under its own lowest Al_In–Si_In(+3), at this charge or another, in which the host had rearranged further or another defect had formed. That state wasn't taken as a start. The search for starts, in HSE06 or r²SCAN, met a state well under its own lowest Al_In–Si_In(+2), at this charge or another, in which the host had rearranged further or another defect had formed. That state wasn't taken as a start.", "HSE06": 0.23, "DD-r²SCAN": 0.79, "HISS": 0.72, "r²SCAN": -0.4}, {"member": "Al_In–Mo_In", "note": "It lies on site 1 of In's 2 kinds (6 O at a mean 2.18 Å in the crystal) and site 2 of In's 2 kinds (6 O at a mean 2.19 Å in the crystal). Its own record has further notes.", "HSE06": 1.73, "DD-r²SCAN": 2.05, "HISS": 1.94, "r²SCAN": 1.17}], "agreement": {"margin": 0.03, "all methods": {"on_each_member's_sign": {"agree": 2, "disagree": 1}, "on_each_pair's_order": {"agree": 3, "disagree": 0}}, "DD-r²SCAN against HSE06": {"on_each_member's_sign": {"agree": 3, "disagree": 0}, "on_each_pair's_order": {"agree": 3, "disagree": 0}, "mean_difference": 0.48, "mean_absolute_difference_as_percent_of_the_mean_size": 33.8, "mean_absolute_difference_in_changes_between_members_as_percent_of_their_mean_size": 11.6}, "HISS against HSE06": {"on_each_member's_sign": {"agree": 3, "disagree": 0}, "on_each_pair's_order": {"agree": 3, "disagree": 0}, "mean_difference": 0.453, "mean_absolute_difference_as_percent_of_the_mean_size": 31.9, "mean_absolute_difference_in_changes_between_members_as_percent_of_their_mean_size": 21.7}, "r²SCAN against HSE06": {"on_each_member's_sign": {"agree": 1, "disagree": 1}, "on_each_pair's_order": {"agree": 1, "disagree": 0}, "mean_difference": -0.595, "mean_absolute_difference_as_percent_of_the_mean_size": 60.7, "mean_absolute_difference_in_changes_between_members_as_percent_of_their_mean_size": 4.7}}}, {"quantity": "the mean of the two charges' relaxation energies, in eV", "methods_and_checks": ["DFT, in supercells of 120 to 224 sites, with the screened hybrid HSE06, r²SCAN with 1/ε∞ of exact exchange (DD-r²SCAN), the middle-range hybrid HISS and plain r²SCAN. Each has its own band edges and its own curves, along the line between the two charges' minima. A small v is a vacancy. These missed their lab check: 20 in HSE06, mostly in GaN, were too large by 0.17 eV on average (53% of their mean), as an offset and not a factor, though changes within a host were good to 28%."], "members": [{"member": "Al_In–C_O", "note": "It lies on site 2 of In's 2 kinds (6 O at a mean 2.19 Å in the crystal). Its own record has further notes. In Al_In–C_O(+3), C has left its site. In Al_In–C_O(+2), C has left its site. Its +3 is a form that was reached from a neighbouring charge, 0.83 eV (32% of the gap) under the search's, and other members may have such a form uncounted. HSE06's, DD-r²SCAN's and HISS's rest on an extended curve.", "HISS": 0.8}, {"member": "Al_In–Si_In", "note": "It lies on site 2 of In's 2 kinds (6 O at a mean 2.19 Å in the crystal) and site 2 of In's 2 kinds (6 O at a mean 2.19 Å in the crystal). Its own record has further notes. HSE06's and r²SCAN's rest on an extended curve.", "HSE06": 1.1, "DD-r²SCAN": 1.16, "HISS": 1.26, "r²SCAN": 0.79}, {"member": "Al_In–Mo_In", "note": "It lies on site 1 of In's 2 kinds (6 O at a mean 2.18 Å in the crystal) and site 2 of In's 2 kinds (6 O at a mean 2.19 Å in the crystal). Its own record has further notes. r²SCAN's rests on an extended curve.", "HSE06": 0.9, "DD-r²SCAN": 0.94, "HISS": 1.02, "r²SCAN": 0.74}]}, {"quantity": "the classical barrier to capturing an electron, in eV, where the level is in the gap and the curves give one under 2.5", "methods_and_checks": ["DFT, in supercells of 120 to 224 sites, with the screened hybrid HSE06, r²SCAN with 1/ε∞ of exact exchange (DD-r²SCAN), the middle-range hybrid HISS and plain r²SCAN. Each has its own band edges and its own curves, along the line between the two charges' minima. A small v is a vacancy. These missed their lab check: half of 16 in HSE06 were 0.12 to 2.3 eV where the measured activation energy is under 0.09, so a high one doesn't show that the real capture is slow."], "members": [{"member": "Al_In–C_O", "note": "It lies on site 2 of In's 2 kinds (6 O at a mean 2.19 Å in the crystal). Its own record has further notes. In Al_In–C_O(+3), C has left its site. In Al_In–C_O(+2), C has left its site. Its +3 is a form that was reached from a neighbouring charge, 0.83 eV (32% of the gap) under the search's, and other members may have such a form uncounted. HSE06's, DD-r²SCAN's and HISS's rest on an extended curve.", "HSE06": 0.02, "DD-r²SCAN": 0.01, "HISS": 0.0}, {"member": "Al_In–Si_In", "note": "It lies on site 2 of In's 2 kinds (6 O at a mean 2.19 Å in the crystal) and site 2 of In's 2 kinds (6 O at a mean 2.19 Å in the crystal). Its own record has further notes. HSE06's, DD-r²SCAN's and HISS's rest on an extended curve."}, {"member": "Al_In–Mo_In", "note": "It lies on site 1 of In's 2 kinds (6 O at a mean 2.18 Å in the crystal) and site 2 of In's 2 kinds (6 O at a mean 2.19 Å in the crystal). Its own record has further notes. DD-r²SCAN's and r²SCAN's rest on an extended curve.", "HSE06": 0.0, "DD-r²SCAN": 0.07, "HISS": 0.07, "r²SCAN": 0.02}]}, {"quantity": "the classical barrier to capturing a hole, in eV, where the level is in the gap and the curves give one under 2.5", "methods_and_checks": ["DFT, in supercells of 120 to 224 sites, with the screened hybrid HSE06, r²SCAN with 1/ε∞ of exact exchange (DD-r²SCAN), the middle-range hybrid HISS and plain r²SCAN. Each has its own band edges and its own curves, along the line between the two charges' minima. A small v is a vacancy. These missed their lab check: half of 16 in HSE06 were 0.12 to 2.3 eV where the measured activation energy is under 0.09, so a high one doesn't show that the real capture is slow."], "members": [{"member": "Al_In–C_O", "note": "It lies on site 2 of In's 2 kinds (6 O at a mean 2.19 Å in the crystal). Its own record has further notes. In Al_In–C_O(+3), C has left its site. In Al_In–C_O(+2), C has left its site. Its +3 is a form that was reached from a neighbouring charge, 0.83 eV (32% of the gap) under the search's, and other members may have such a form uncounted."}, {"member": "Al_In–Si_In", "note": "It lies on site 2 of In's 2 kinds (6 O at a mean 2.19 Å in the crystal) and site 2 of In's 2 kinds (6 O at a mean 2.19 Å in the crystal). Its own record has further notes.", "DD-r²SCAN": 0.03, "HISS": 0.05}, {"member": "Al_In–Mo_In", "note": "It lies on site 1 of In's 2 kinds (6 O at a mean 2.18 Å in the crystal) and site 2 of In's 2 kinds (6 O at a mean 2.19 Å in the crystal). Its own record has further notes.", "r²SCAN": 0.06}]}]}